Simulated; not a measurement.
{"formula": "La2MgAg3Al4", "space_group": "P-4m2", "property": "orbital make-up of the electronic states", "method": {"name": "r²SCAN, with Löwdin's projections of the states", "program": "our DFT code", "known_error": "In our tests on 61 crystals, our DFT code and VASP agreed within 0.05 eV on a centre and 1 point on a share nine times in ten, but another choice of orbitals often changes a share by 10 to 60% of itself, and typically moves a centre by 0.1 eV, or by 0.3 for an early metal's d and 0.7 for a metal's p."}, "notes": ["Our DFT code projects the states on free atoms' orbitals, made orthogonal by Löwdin's method, and our own script averages over energy, so counts and shares are approximate.", "A shell's centre is the mean energy of the middle 80% of its filled states, over all its element's atoms, and its marks are the means around their 10% and 90% points. Its count includes its share of the bonds, so a formally empty shell has one too.", "Energies are from the Fermi level, and states are counted down to −12 eV, or −17 for La 5d and Al 3p. A shell may have gaps between its marks, so its centre is a mean and needn't be a level. Weight in a distant band can pull a mark far out, and the centre too.", "Densities of states are of both spins, and are converged to about 5%, except beside narrow peaks and in dips. Those at the Fermi level are averaged over about 0.1 eV, so beside a steep edge they take in its tail.", "The rest of the states lies in shells that aren't named, such as most elements' outer s, or in no orbital, as between the atoms. Most metals' empty p shells aren't projected on, so their neighbours' counts and shares take in part of that weight.", "The d shell of La is wide enough to take in part of the neighbours' states, so its weight in the filled states and at the Fermi level can be too high.", "The f shell of La is empty in the free atom, so its count is mixed in from other states, and its weight in the filled states and at the Fermi level depends much on the projection."], "values": {"filled_shells": {"La 5d": {"electrons_per_atom": 2.2, "centre_eV": -1.8, "lower_mark_eV": -5.7, "upper_mark_eV": -0.2}, "La 4f": {"electrons_per_atom": 0.1, "centre_eV": -1.41, "lower_mark_eV": -5.0, "upper_mark_eV": -0.2}, "Ag 4d": {"electrons_per_atom": 9.7, "centre_eV": -5.42, "lower_mark_eV": -6.2, "upper_mark_eV": -4.5}, "Al 3p": {"electrons_per_atom": 2.5, "centre_eV": -2.13, "lower_mark_eV": -5.8, "upper_mark_eV": -0.3}}, "states_at_the_fermi_level_per_eV_per_atom": 0.51, "mean_states_per_eV_per_atom_in_ranges_from_the_fermi_level": {"−1.5 to 0 eV": 0.61, "−0.3 to 0 eV": 0.6, "0 to 0.3 eV": 0.47, "0 to 1.5 eV": 0.34}, "shares_at_the_fermi_level_percent": {"Al 3p": 42, "La 5d": 40, "Ag 4d": 4, "La 4f": 3, "the rest": 11}, "states_at_the_fermi_level_per_eV_per_atom_of_its_element": {"La 5d": 1.02, "La 4f": 0.08, "Ag 4d": 0.073, "Al 3p": 0.53}}, "structure": {"cell": {"a": 4.431, "c": 11.16}, "sites": [["La", "2g", 0, 0.5, 0.2565], ["Mg", "1a", 0, 0, 0], ["Ag", "1b", 0.5, 0.5, 0], ["Ag", "2g", 0, 0.5, 0.6259], ["Al", "1c", 0.5, 0.5, 0.5], ["Al", "1d", 0, 0, 0.5], ["Al", "2g", 0, 0.5, 0.8546]], "relaxed_in": "r²SCAN", "starting_structure": "a calculated one from the Alexandria database"}, "ground_state": {"method": "r²SCAN", "program": "our DFT code", "energy_above_hull_meV_per_atom": 58, "magnetic_order": "none"}, "notes_on_the_results": {"notes": ["Within 1.5 eV of the Fermi level the density of states, per eV and atom and averaged over about 0.1 eV, is highest (0.77) at −0.70 eV. It stays above half of that from −1.48 to +0.33 eV. Within 1.5 eV of the Fermi level it is lowest (0.19) at +1.40 eV."]}, "run_times": {"this_property": ["Our DFT code, r²SCAN single point with density of states (10 atoms, 256 k-points, 1,350-point k-mesh for the density of states): 31 s on 16 vCPUs (AMD EPYC)."]}}